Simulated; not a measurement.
{"formula": "SrPdSn3", "space_group": "I4mm", "property": "phonon-limited electrical resistivity", "method": {"name": "Harmonic phonons and their coupling to the electrons by linear response in r²SCAN, without spin–orbit coupling, and then the Boltzmann equation, whose result our own script scales to the converged plasma energy", "program": "dft", "known_error": "In our tests it gave 0.35 to 1.6 times the measured resistivities of 37 compounds, and typically 0.85 times."}, "notes": ["The mesh of phonons stands for a supercell 11 Å wide. The electrons' smearing of 0.4 eV, with which the phonons were calculated, can hide a weak charge-density wave. For the sums over the Fermi surface, the phonons and their coupling were interpolated onto a much denser mesh.", "The resistivity that is given without an axis is the inverse of the conductivity's mean over directions, the mean free path is a mean too, and the plasma energy a root mean square.", "In our tests on 20 superconductors, λ in r²SCAN was typically 1.5 times the value inferred from experiment."], "caution": "Some of these results are doubtful; see the notes after them.", "values": {"resistivity_300K_microohm_cm": 24, "resistivity_by_axis_300K_microohm_cm": {"a": 21, "c": 34}, "resistivity_rise_300K_percent_per_K": 0.34, "resistivity_77K_microohm_cm": 5.0, "resistivity_of_8nm_wire_along_best_of_three_axes_300K_microohm_cm": 40, "current_weighted_mean_free_path_300K_nm": 8.8, "drude_lifetime_300K_fs": 9.5, "electronic_thermal_conductivity_by_wiedemann_franz_300K_W_per_m_K": 31, "plasma_energy_eV": 4.6, "plasma_energy_by_axis_eV": {"a": 5.0, "c": 3.9}, "root_mean_square_fermi_speed_1e6_m_per_s": 0.79, "states_of_both_spins_at_fermi_level_per_eV_per_atom": 0.34, "electron_phonon_coupling_lambda": 0.44, "transport_electron_phonon_coupling": 0.44, "phonon_energy_below_which_half_of_the_transport_coupling_lies_meV": 9.5, "phonon_energy_below_which_half_of_the_resistivity_at_77K_lies_meV": 8.5}, "structure": {"cell": {"a": 4.831, "c": 11.286}, "sites": [["Sr", "2a", 0, 0, 0], ["Pd", "2a", 0, 0, 0.3535], ["Sn", "2a", 0, 0, 0.585], ["Sn", "4b", 0, 0.5, 0.2498]], "relaxed_in": "r²SCAN", "starting_structure": "a measured one from the Crystallography Open Database"}, "ground_state": {"method": "r²SCAN", "program": "dft", "energy_above_hull_meV_per_atom": 0, "magnetic_order": "none"}, "notes_on_the_results": {"notes": ["In μΩ cm, the resistivity is 1207 times the transport coupling, λ_tr, over the square of the plasma energy in eV, times 0.98 for how fully 300 K excites the phonons, and times 0.99 for the rest: the current favours the states that scatter least, and the bands change within kT of the Fermi level. The rise with temperature and the value at 77 K are by Ziman's formula, which at 77 K lay 10 to 80% above the full Boltzmann equation in our tests.", "The wire is a square one along a, the best of three directions at right angles, whose walls scatter every electron diffusely. Wires in other directions may differ: in our two tests on cubic metals, they gave up to 7% more in NiAl, and about twice as much in ReO₃.", "The mean free path isn't scaled to the converged plasma energy, and its convergence with the mesh for the Fermi surface wasn't checked. With an eighth of the points on the mesh for the Fermi surface, the resistivity comes out 8% lower, and changes by up to 10% along single directions, and the wire's differs by 6%. That is usually mostly the coarser mesh's own error, and no error bar. The full mesh's density of states is within 3% of the converged one. The phonons' own mesh wasn't refined. The phonons were calculated directly at none of the wavevectors that would double the primitive cell, so an instability there could be missed."]}, "run_times": {"this_property": ["r²SCAN single point, 2 runs (5 atoms): 8 s (75 k-points) and 19 s (600 k-points) on 4 vCPUs (AMD EPYC).", "r²SCAN relaxation (5 atoms, 288 k-points, 2 steps): 17 s on 4 vCPUs (AMD EPYC).", "r²SCAN DFPT electron–phonon coupling with its ground state, Boltzmann resistivity and Eliashberg equations (5 atoms, 243 k-points, 9-point q-mesh, 4,608-point fine k- and q-mesh): 40 min on 16 vCPUs (AMD EPYC).", "Together these used 11 vCPU-hours."]}}